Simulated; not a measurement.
{"series": "Single impacts of Kr at 25 eV on a monolayer of MoS₂, along the normal", "what_changes": "the aim", "about": "These values are gathered from the members' own records, and the series may have further members that aren't given here. A pair of members is compared in the methods that have both. The methods disagree on it if two put it in opposite orders, each by more than any stated margin, and it's otherwise too close to tell if one is within that margin. Signs are counted likewise. A percentage is null where the mean size is within the margin. Agreement between methods doesn't show that they're right.", "quantities": [{"quantity": "the share of its energy that the projectile takes away, in %", "methods_and_checks": ["Each value is from one trajectory of a neutral atom into a slab at rest, by Born–Oppenheimer dynamics in VASP in the functional that is named. It hasn't been checked against measurements. The periodic cells are small, which can change what leaves and the damage. Such cells were tested against much larger ones with Ar, on a learned potential. Where either cell lost an atom off its top, both lost as many in about 70%. The counts of broken bonds differed by 28% of their mean. Bonds are judged by distance."], "members": [{"member": "a point 0.1 Å from the highest Mo atom", "note": "In r²SCAN: The Kr is reflected, and keeps 3.20 eV (12.8% of its energy). Nothing else leaves within 701 fs. No bond is left broken or new. Its own record lists a doubt.", "r²SCAN": 12.8}, {"member": "point 1 of an evenly scattered sequence", "note": "In r²SCAN: The Kr is reflected, and keeps 8.39 eV (33.5% of its energy). Nothing else leaves within 404 fs. No bond is left broken or new.", "r²SCAN": 33.5}]}, {"quantity": "the projectile's greatest depth beneath the host's highest atom, in Å", "methods_and_checks": ["Each value is from one trajectory of a neutral atom into a slab at rest, by Born–Oppenheimer dynamics in VASP in the functional that is named. It hasn't been checked against measurements."], "members": [{"member": "a point 0.1 Å from the highest Mo atom", "note": "Its own record lists a doubt.", "r²SCAN": -0.24}, {"member": "point 1 of an evenly scattered sequence", "r²SCAN": 0.19}]}, {"quantity": "the greatest kinetic energy of any of the slab's atoms, in eV", "methods_and_checks": ["Each value is from one trajectory of a neutral atom into a slab at rest, by Born–Oppenheimer dynamics in VASP in the functional that is named. It hasn't been checked against measurements."], "members": [{"member": "a point 0.1 Å from the highest Mo atom", "note": "Its own record lists a doubt.", "r²SCAN": 3.33}, {"member": "point 1 of an evenly scattered sequence", "r²SCAN": 3.11}]}, {"quantity": "the potential energy at the step with the greatest force on the projectile, in eV", "methods_and_checks": ["Single points in VASP on structures from one r²SCAN trajectory for each member, counted from the slab at rest and the projectile far away. All the methods share those structures, and what an impact leaves is partly chance, so their agreement doesn't make a jump between members a trend. No such energy has been checked against a measurement."], "members": [{"member": "a point 0.1 Å from the highest Mo atom", "note": "Its own record lists a doubt.", "r²SCAN": 17.66, "r²SCAN+rVV10": 17.42, "PBEsol": 16.06, "RPBE": 18.05}, {"member": "point 1 of an evenly scattered sequence", "r²SCAN": 9.88, "r²SCAN+rVV10": 9.67, "PBEsol": 8.84, "RPBE": 10.29, "HSE06": 9.67}], "agreement": {"margin": 0.2, "all methods": {"on_each_member's_sign": {"agree": 2, "disagree": 0}, "on_each_pair's_order": {"agree": 1, "disagree": 0}}, "r²SCAN+rVV10 against r²SCAN": {"on_each_member's_sign": {"agree": 2, "disagree": 0}, "on_each_pair's_order": {"agree": 1, "disagree": 0}, "mean_difference": -0.225, "mean_absolute_difference_as_percent_of_the_mean_size": 1.6, "mean_absolute_difference_in_changes_between_members_as_percent_of_their_mean_size": 0.4}, "PBEsol against r²SCAN": {"on_each_member's_sign": {"agree": 2, "disagree": 0}, "on_each_pair's_order": {"agree": 1, "disagree": 0}, "mean_difference": -1.32, "mean_absolute_difference_as_percent_of_the_mean_size": 9.6, "mean_absolute_difference_in_changes_between_members_as_percent_of_their_mean_size": 7.2}, "RPBE against r²SCAN": {"on_each_member's_sign": {"agree": 2, "disagree": 0}, "on_each_pair's_order": {"agree": 1, "disagree": 0}, "mean_difference": 0.4, "mean_absolute_difference_as_percent_of_the_mean_size": 2.9, "mean_absolute_difference_in_changes_between_members_as_percent_of_their_mean_size": 0.3}}}]}